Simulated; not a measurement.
{"formula": "LiSrNp2O8", "space_group": "C2/m", "property": "magnetic ground state among collinear orders", "method": {"name": "r²SCAN", "program": "dft", "known_error": "On compounds of Ce, Yb and the actinides in our tests, it told rightly whether a magnet has a net moment or is an antiferromagnet in 29 of 41, and gave moments to 30 of 43 that have no magnetic order."}, "notes": ["The moments are spins alone, and a site's is that within a sphere whose radius is about 0.4 of its atom's shortest bond.", "A label such as O1 counts that element's sites, in the structure's order.", "The values with spin–orbit coupling rest on a further run, with no atom moved and the spins started along c. All the others leave it out.", "The polarisation is averaged over about 0.1 eV.", "A partly filled 5f shell has several states in r²SCAN, and a calculation can end in one that is up to 0.1 eV per atom above the lowest, with another gap and another ranking of the magnetic orders.", "The moments on neptunium are the spins alone, without the orbital moment, which opposes the spin and is usually as large or larger. The real moments on neptunium, and their order, may be quite different, or they may vanish.", "r²SCAN can give a metal moments that are too large, or that the real one lacks, and can choose the wrong order."], "caution": "Some of these results are doubtful; see the notes after them.", "values": {"magnetic_order": "ferromagnetic", "kind_of_order_is_decided_in_this_method": false, "net_moment_μB_per_formula_unit": 1.0, "magnetisation_T": 0.066, "site_moments_μB": {"Np": 0.46, "O1": -0.04}, "spin_polarisation_at_fermi_level_percent": 100, "whole_band_gap_of_the_insulating_spin_eV": 1.89, "with_spin_orbit": {"sizes_of_spin_moments_μB": {"Np": 0.38}, "net_spin_moment_μB_per_formula_unit": 0.86}, "without_it_on_the_same_k_points": {"sizes_of_spin_moments_μB": {"Np": 0.46}, "net_spin_moment_μB_per_formula_unit": 1.0}, "list_of_orders": [{"order": "spins opposed in none of the Np–Np pairs at 3.39 Å, none at 3.60 Å, half at 5.04 Å and half at 6.12 Å", "energy_meV_per_magnetic_atom": -0.1}, {"order": "parallel spins", "energy_meV_per_magnetic_atom": 0}, {"order": "spins opposed in none of the Np–Np pairs at 3.39 Å, none at 3.60 Å, all at 5.04 Å and all at 6.12 Å", "energy_meV_per_magnetic_atom": 0.1}, {"order": "spins opposed in none of the Np–Np pairs at 3.39 Å, half at 3.60 Å, half at 5.04 Å and none at 6.12 Å", "energy_meV_per_magnetic_atom": 0.6}, {"order": "spins opposed in all of the Np–Np pairs at 3.39 Å, none at 3.60 Å, none at 5.04 Å and none at 6.12 Å", "energy_meV_per_magnetic_atom": 16.4}]}, "structure": {"cell": {"a": 7.4, "b": 6.85, "c": 6.999, "beta": 92.57}, "sites": [["Li", "2a", 0, 0, 0], ["Sr", "2c", 0, 0, 0.5], ["Np", "4i", 0.4978, 0, 0.2424], ["O", "4i", 0.326, 0, 0.0145], ["O", "4i", 0.3315, 0, 0.5188], ["O", "8j", 0.0008, 0.2275, 0.2318]], "relaxed_in": "r²SCAN", "starting_structure": "a calculated one from the Alexandria database"}, "ground_state": {"method": "r²SCAN", "program": "dft", "energy_above_hull_meV_per_atom": 108}, "notes_on_the_results": {"notes": ["By their coarse meshes of k-points, the list's energies can be several meV off.", "The magnetic order is undecided, since the lowest states are too close to rank with confidence. One of them has opposed spins and no net moment, and the values are for another.", "This is the lowest state found from 16 collinear starts. The list's distances and energies, per Np, are from rougher runs with fewer k-points, on the structure relaxed from parallel spins. With the full k-points, and relaxed only where that promised a gain, the best other state lies within 0.1 meV per Np of it. The list leaves out further states, from +0.6 up.", "The ground state's Fermi level lies about 0.1 eV above a gap of about 0.7 eV, with 1 electron between them for every 12 atoms, and about 0.1 eV below a gap of about 0.8 eV, with 1 hole between them for every 12 atoms. It is a half-metal, with its gap in the minority spin. r²SCAN puts the filled 5f levels of neptunium too high and the empty ones too low, which can close a gap, and then makes its magnetic order and spin polarisation unreliable. Such salts are usually insulators, so the real crystal may well have a gap."]}}